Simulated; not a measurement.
{"formula": "La2Y2CBi2", "space_group": "I4/mmm", "property": "magnetic ground state among collinear orders", "method": {"name": "r²SCAN+rVV10", "program": "dft", "known_error": "On metals with no moment on V to Ni or in an f shell in our tests, it told rightly whether a magnet has a net moment or is an antiferromagnet in 4 of 7, gave moments to 7 of 18 that have no magnetic order, and made weak magnets' moments several times too large. Its competing phases and elements may have used any of our builds. Put on one zero, their energies agreed within 0.13 meV per atom in nine of ten, but about one magnetic run in fifty ended in another state."}, "notes": ["The moments are spins alone, and a site's is that within a sphere whose radius is about 0.4 of its atom's shortest bond.", "The values with spin–orbit coupling rest on a further run, with no atom moved and the spins started along c. All the others leave it out.", "The polarisation is averaged over about 0.1 eV."], "caution": "Some of these results are doubtful; see the notes after them.", "values": {"magnetic_order": "ferromagnetic", "kind_of_order_is_decided_in_this_method": false, "net_moment_μB_per_formula_unit": 1.13, "magnetisation_T": 0.066, "site_moments_μB": {"La": 0.1, "Y": 0.06, "C": -0.03}, "spin_polarisation_at_fermi_level_percent": 25, "with_spin_orbit": {"net_spin_moment_μB_per_formula_unit": 1.49}, "without_it_on_the_same_k_points": {"net_spin_moment_μB_per_formula_unit": 1.46}, "list_of_orders": [{"order": "parallel spins", "energy_meV_per_magnetic_atom": 0}, {"order": "no moments", "energy_meV_per_magnetic_atom": 4.5}]}, "structure": {"cell": {"a": 4.866, "c": 16.763}, "sites": [["La", "4e", 0, 0, 0.1609], ["Y", "4c", 0, 0.5, 0], ["C", "2a", 0, 0, 0], ["Bi", "4e", 0, 0, 0.3645]], "relaxed_in": "r²SCAN+rVV10", "starting_structure": "a calculated one from the Alexandria database"}, "ground_state": {"method": "r²SCAN+rVV10", "program": "dft", "energy_above_hull_meV_per_atom": 0}, "notes_on_the_results": {"notes": ["By their coarse meshes of k-points, the list's energies can be several meV off.", "The magnetic order is undecided, since the lowest states are too close to rank with confidence. One of them has no moments, and the values are for another. DFT often gives a metal weak moments that the real one lacks, so this one's may not be real.", "This is the lowest state found from seven collinear starts. The list's distances and energies, per La or Y atom, are from rougher runs with fewer k-points, on the structure relaxed from parallel spins. With the two compared states relaxed and with the full k-points, the best other state lies 1.6 meV per La or Y atom higher. Most of the moment lies outside the spheres of the atoms that count as magnetic, so these energies aren't couplings between those atoms' spins."]}}